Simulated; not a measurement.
{"formula": "Zr23S32", "space_group": "P1", "property": "Bader charges", "method": {"name": "r²SCAN, with Bader's analysis of the density", "program": "our DFT code", "known_error": "In our tests on over 100 crystals, our DFT code's and VASP's mean charges of an element differed by 0.01 e in the median, and by about 0.3 e at most, in perchlorates, where our DFT code's match a calculation with all the electrons."}, "notes": ["Sites are numbered by element in the order of the structure's list, and are given only where an element's atoms differ by 0.05 e or more.", "A Bader charge is not an oxidation state: in a salt it's usually smaller, and in an alloy it also counts how the atoms share the space.", "Our own script averages the atoms' charges, and gives any maximum of the density on a bond between two like atoms of a non-metal or metalloid to those atoms.", "Electrons between the atoms, as in an electride, count as an atom's unless the density has a maximum there."], "caution": "The crystal's structure or ground state is in some doubt; see the notes after the results.", "values": {"mean_charges_e": {"Zr": 1.86, "S": -1.34}, "charges_of_unlike_sites_e": {"Zr1": 1.71, "Zr2": 1.78, "Zr3": 1.91, "Zr4": 1.79, "Zr5": 1.78, "Zr6": 1.94, "Zr7": 1.95, "Zr8": 1.83, "Zr9": 1.83, "Zr10": 1.83, "Zr11": 1.99, "Zr12": 1.96, "Zr13": 1.96, "Zr14": 1.91, "Zr15": 1.8, "Zr16": 1.81, "Zr17": 1.82, "Zr18": 1.96, "Zr19": 1.8, "Zr20": 1.92, "Zr21": 1.88, "Zr22": 1.82, "Zr23": 1.74, "S1": -1.32, "S2": -1.15, "S3": -1.34, "S4": -1.46, "S5": -1.43, "S6": -1.58, "S7": -1.27, "S8": -1.15, "S9": -1.32, "S10": -1.41, "S11": -1.39, "S12": -1.27, "S13": -1.41, "S14": -1.29, "S15": -1.42, "S16": -1.26, "S17": -1.24, "S18": -1.27, "S19": -1.35, "S20": -1.33, "S21": -1.17, "S22": -1.26, "S23": -1.26, "S24": -1.48, "S25": -1.35, "S26": -1.61, "S27": -1.38, "S28": -1.15, "S29": -1.26, "S30": -1.37, "S31": -1.38, "S32": -1.38}, "mean_basin_volumes_Å3": {"Zr": 13.5, "S": 25.2}}, "structure": {"cell": {"a": 7.309, "b": 7.325, "c": 20.822, "alpha": 89.9, "beta": 90.27, "gamma": 90.64}, "sites": [["Zr", "1a", 0, 0, 0], ["Zr", "1a", 0.056, 0.4905, -0.0084], ["Zr", "1a", 0.0212, 0.9917, 0.2398], ["Zr", "1a", 0.0232, 0.4699, 0.5052], ["Zr", "1a", 0.0108, 0.9883, 0.499], ["Zr", "1a", 0.0337, 0.4809, 0.2435], ["Zr", "1a", 0.0391, 0.4952, 0.749], ["Zr", "1a", 0.2619, 0.2396, 0.1272], ["Zr", "1a", 0.2528, 0.2456, 0.6163], ["Zr", "1a", 0.2829, 0.7346, 0.872], ["Zr", "1a", 0.2924, 0.7278, 0.3696], ["Zr", "1a", 0.2823, 0.2558, 0.3664], ["Zr", "1a", 0.5209, 0.9778, 0.7512], ["Zr", "1a", 0.5119, 0.5068, 0.752], ["Zr", "1a", 0.5541, 0.9899, 0.9934], ["Zr", "1a", 0.547, 0.9878, 0.5028], ["Zr", "1a", 0.4952, 0.502, 0.9915], ["Zr", "1a", 0.7652, 0.7416, 0.371], ["Zr", "1a", 0.7814, 0.245, 0.6187], ["Zr", "1a", 0.7889, 0.2263, 0.8765], ["Zr", "1a", 0.7811, 0.7549, 0.1265], ["Zr", "1a", 0.7728, 0.7603, 0.6146], ["Zr", "1a", 0.7983, 0.2146, 0.1203], ["S", "1a", 0.0254, 0.4929, 0.8709], ["S", "1a", 0.0264, 0.9895, 0.8768], ["S", "1a", 0.0263, 0.9903, 0.6233], ["S", "1a", 0.0272, 0.5113, 0.6256], ["S", "1a", 0.0314, 0.4996, 0.1198], ["S", "1a", 0.052, 0.9656, 0.1214], ["S", "1a", 0.2736, 0.2399, 0.7443], ["S", "1a", 0.2696, 0.7409, 0.2492], ["S", "1a", 0.2626, 0.7547, 0.7455], ["S", "1a", 0.2728, 0.7645, -0.0007], ["S", "1a", 0.2816, 0.2258, 0.9969], ["S", "1a", 0.269, 0.7428, 0.4954], ["S", "1a", 0.2831, 0.2356, 0.493], ["S", "1a", 0.2907, 0.2362, 0.2471], ["S", "1a", 0.5126, 0.9954, 0.6255], ["S", "1a", 0.5242, 0.9886, 0.119], ["S", "1a", 0.5362, 0.4798, 0.1171], ["S", "1a", 0.5238, 0.4921, 0.6245], ["S", "1a", 0.53, 0.4883, 0.8716], ["S", "1a", 0.5256, 0.9931, 0.8715], ["S", "1a", 0.5335, 0.4853, 0.3708], ["S", "1a", 0.5286, -0.0064, 0.3748], ["S", "1a", 0.771, 0.7344, 0.2479], ["S", "1a", 0.7685, 0.719, 0.4935], ["S", "1a", 0.7686, 0.2448, 0.4947], ["S", "1a", 0.773, 0.2678, -0.0016], ["S", "1a", 0.7779, 0.7239, 0.9964], ["S", "1a", 0.7824, 0.24, 0.2435], ["S", "1a", 0.777, 0.7448, 0.7437], ["S", "1a", 0.7723, 0.2445, 0.7471], ["S", "1a", 1.021, 0.4872, 0.3723], ["S", "1a", 1.0305, -0.0104, 0.3704]], "relaxed_in": "r²SCAN", "starting_structure": "a calculated one from the Materials Project"}, "ground_state": {"method": "r²SCAN", "program": "our DFT code", "energy_above_hull_meV_per_atom": 58, "magnetic_order": "none"}, "notes_on_the_results": {"notes": ["The remaining notes are on the crystal's structure and ground state.", "The crystal's relaxation moved far from the starting structure."]}, "run_times": {"this_property": ["Our DFT code, r²SCAN single point with Bader charges (55 atoms, 100 k-points): 5.1 min on 16 vCPUs (AMD EPYC)."]}}